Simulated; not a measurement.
{"formula": "CaMn2Bi2", "space_group": "P2_1/m", "property": "surface energy and band edges", "of": {"face": "(1 0 0)", "termination": "Ca, with 2 Bi at 1.86 Å beneath it as cut"}, "method": {"name": "r²SCAN on a slab, with HSE06 for the band edges that are marked so", "program": "dft", "known_error": "Magnets with a gap are untested, and on ten faces of other crystals ionisation energies were on average 0.8 eV too low in r²SCAN and 0.4 eV off in HSE06, and up to 1.7 and 1.1 too low."}, "notes": ["The slab was started in the crystal's magnetic order, and no other was tried at the face.", "The moments are sizes, for each element's outermost atoms, however deep those lie. Each is within a sphere whose radius is about 0.4 of its atom's shortest bond, so a change in that bond at the face changes the value by that alone.", "The cut breaks 17.2 Ca–Bi (3.25 to 3.29 Å) bonds per nm², for the two new faces together.", "The slab's atoms weren't shaken in DFT, so any distortion that orders the orbitals at the face may have been missed. In our tests with a U on six faces whose ions have a choice of orbitals, shaking lowered two surface energies, by 12 and 23%.", "The slab is bare and stoichiometric. A learned potential (PET-OMat) chose its cut and starting positions, from which r²SCAN relaxed it, with its middle held. A reconstruction may have been missed.", "The remaining notes are on the crystal's structure and ground state.", "Without spin–orbit coupling, the gap in r²SCAN of a compound of Pb, Bi or Po can be far wider than the real one, as it is in PbTe and Bi₂Te₃.", "With spin–orbit coupling a gap in r²SCAN is usually too narrow, so it needn't be nearer the real one than the gap without.", "r²SCAN can choose the wrong magnetic order, or give one to a crystal that really has none."], "caution": "Some of these results are doubtful; see the notes after them.", "values": {"surface_energy_J_per_m2": 0.7, "ionisation_energy_eV": 1.92, "electron_affinity_eV": 1.75, "ionisation_energy_hse06_eV": 2.0, "electron_affinity_hse06_eV": 1.63, "gap_at_face_eV": 0.17, "tensile_surface_stress_averaged_over_directions_N_per_m": 0.2, "outer_atoms_move_out_from_slab_middle_A": {"Ca": -0.46}, "moment_within_spheres_of_topmost_atoms_μB": {"Mn": 4.13}, "their_moment_within_spheres_in_the_crystal_μB": {"Mn": 4.11}}, "structure": {"cell": {"a": 7.609, "b": 4.389, "c": 7.949, "beta": 93.73}, "sites": [["Ca", "2e", 0.0162, 0.25, 0.2475], ["Mn", "2e", 0.4961, 0.25, 0.1825], ["Mn", "2e", 0.6205, 0.25, 0.579], ["Bi", "2e", 0.2603, 0.25, 0.6115], ["Bi", "2e", 0.7373, 0.25, 0.9193]], "relaxed_in": "r²SCAN", "starting_structure": "a calculated one from the Open Quantum Materials Database", "slab": {"atoms": 30, "thickness_A": 22.8, "surface_cell": {"a": 4.39, "b": 7.95, "gamma": 90.0}}}, "ground_state": {"method": "r²SCAN", "program": "dft", "energy_above_hull_meV_per_atom": 33, "magnetic_order": "antiferromagnetic"}, "notes_on_the_results": {"notes": ["HSE06 was run on a mesh that is coarse for a slab with no gap, so its band edges are less sure.", "The values leave out spin–orbit coupling, which takes the crystal's gap from 0.17 to 0.00 eV, and can move both band edges. If it inverts the bands, the real face may have states that cross the gap.", "The remaining notes are on the crystal's structure and ground state.", "The crystal lies 33 meV per atom above another structure of this formula, one from the Materials Project in space group P-3m1."]}, "run_times": {"this_property": ["The learned potential PET-OMat, first guess at the structure, which DFT may not use (10 atoms): 6 s on 4 vCPUs (AMD EPYC).", "The learned potential PET-OMat, screening and relaxations of candidate slabs, 3 runs (at most 96 atoms): from 28 s (1 face) to 3.0 min (14 faces) on 16 vCPUs, summing to 4.1 min.", "r²SCAN relaxation in a fixed cell, 8 runs (spin-polarised, cell with vacuum): from 48 s (20 atoms, 18 k-points, 6 steps) to 2.2 min (30 atoms, 36 k-points, 5 steps) on 16 vCPUs, summing to 10 min.", "r²SCAN single point, 12 runs (spin-polarised): from 16 s (10 atoms, 140 k-points) to 2.5 min (30 atoms, 104 k-points, cell with vacuum) on 16 vCPUs (AMD EPYC), summing to 13 min.", "r²SCAN single point with band energies, 2 runs (30 atoms, bands at 26 k-points, spin-polarised, cell with vacuum): 2.3 min (28 k-points) and 4.2 min (104 k-points) on 16 vCPUs (AMD EPYC).", "r²SCAN single point with band energies, 2 runs (10 atoms, bands at 1 k-point, spin-polarised): 21 s (45 k-points) and 30 s (80 k-points) on 4 vCPUs (AMD EPYC).", "HSE06 single point with band energies (10 atoms, 45 k-points, bands at 4 k-points, spin-polarised): 51 s on 16 vCPUs (AMD EPYC).", "HSE06 single point (10 atoms, 45 k-points, spin-polarised): 2.2 min on 16 vCPUs (AMD EPYC).", "HSE06 single point with band energies (10 atoms, 45 k-points, bands at 7 k-points, spin-polarised): 95 s on 16 vCPUs (AMD EPYC).", "HSE06 single point, 3 runs (20 atoms, spin-polarised, cell with vacuum): from 2.6 min (12 k-points) to 3.5 min (10 k-points) on 16 vCPUs (AMD EPYC), summing to 9.1 min.", "Together these used 13 vCPU-hours.", "These runs were for 3 cuts of its faces together."]}}